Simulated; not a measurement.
{"fragment": "Al(C2H5)3I", "formula": "AlC6H15I", "face": "Al₃Sc(111)", "about": "Part of a network of reactions for the thermal atomic layer deposition of Al3Sc on itself. The slab was cut from the crystal at rev-vdW-DF2's lattice (a = 4.094 Å), and is 7.3 Å thick, with its lowest 50% of atoms held and Al and Sc outermost. In rev-vdW-DF2 it had the lowest surface energy of 9 endings of 5 low-index faces that aren't polar, each in its smallest cell, at chemical potentials midway between those of the film's equilibria with its two neighbouring solids. In rev-vdW-DF2's tests of this slab with Cl, CO and an adatom, a finer k-mesh than the energies' moved an energy of adsorption by up to 0.03 eV (2.3%), a wider cell (where the site was the same) by 0.04 eV (2.8%), and more held layers by 0.11 eV (7.6%), where the percentages are of those energies' mean size.", "method": "Plane-wave PAW DFT. rev-vdW-DF2 made the structures and vibrations, from starts that learned potentials proposed, and r²SCAN+rVV10, optB88-vdW and RPBE are single points on those structures. optB88-vdW is close kin to rev-vdW-DF2, so their agreement shows little, and RPBE has no dispersion, so it binds large fragments too weakly. A star marks what is adsorbed. Each fragment is alone in its cell on a clean face, where a film that grows is crowded and rough. Energies are electronic, with no zero-point energy unless they say so. The slab is Al48Sc16, with its lowest 32 atoms held, in a cell of 1.16 nm² by 27.5 Å, with a dipole correction. Its k-mesh is 2×2 shifted for structures and 3×3 shifted for energies, which are extrapolated from a Gaussian smearing of 0.2 eV. Each energy had a search for lower electronic states. rev-vdW-DF2's also tested for a magnet, and the other methods have spin only where it found one. Free molecules and solids were relaxed in rev-vdW-DF2 too, in cells and meshes of their own, and each method has one cutoff for them and the slab. Atoms count as bonded within 1.22 times the sum of their covalent radii plus 0.1 Å, and hollows of different stacking aren't told apart. Wavenumbers are with the slab held still, so by the reduced mass the stretch of a bond to one of its atoms is too low, by up to about half where that atom is much the lighter.", "search": "The learned potential PET-MAD relaxed 112 starts, which were made by docking it at random sites. It then tried 96 changes to the lowest. Another learned potential relaxed 144 more starts. DFT relaxed 5 of the proposed structures.", "known_errors": ["Against 9 binding energies of H, O and small molecules on Ru, Rh and Ir, derived from measurements, the mean absolute error was 0.33 eV (29% of the mean size) in rev-vdW-DF2, 0.49 (43%) in r²SCAN+rVV10, 0.33 (29%) in optB88-vdW and 0.29 (25%) in RPBE. In rev-vdW-DF2, all of them were too strong. RPBE's error is mostly that of NH₃ and two alkanes, which it binds too weakly or not at all. In rev-vdW-DF2, 7 differences between them of over 0.2 eV (0.61 on average) were 25% off, and 100% had the right sign. So rev-vdW-DF2 missed our pass mark (0.2 eV and 25%, with differences under 50% off and 85% right in sign). Trends between faces are barely tested. No measured case had a halogen, a precursor or a large ligand, or was on Mo or a compound.", "In all 26 whole reactions that were checked against tabulated enthalpies (of metal halides, carbonyls and RuO₄), all four methods put the way from the gaseous precursor to the film too far uphill, by a mean 1.6 to 1.9 eV a molecule (47% to 57% of the mean size). Their spread doesn't show this error, and how it's shared among the steps is unknown.", "A random 75 early fragments were searched again, about three times as hard and from another seed. In rev-vdW-DF2 that found a state over 0.1 eV lower (3% of a mean formation energy) in 6 of them, by at most 0.8 eV. The larger ones among them had had about 50 to 65 starts on PET-MAD, where later ones have 112."], "first_starts_that_became_something_else_on_PET-MAD": {"Al(C2H5)3* + I*": 57, "Al(C2H5)2* + C2H5* + I*": 2, "Al(C2H5)2I* + C2H5*": 1}, "formation_energy_eV": {"reaction": "Al(solid) + 6 CH4(g) + HI(g) → Al(C2H5)3I* + 5 H2(g)", "rev-vdW-DF2": 1.48, "r²SCAN+rVV10": 1.87, "optB88-vdW": 1.09, "RPBE": 3.62, "range": "2.53 eV, 126% of their mean size (0.78 eV without RPBE)", "signs": "agree"}, "in_rev-vdW-DF2": {"bonded": "C to 1 Sc; I to 2 Al and 1 Sc", "bonds_to_the_slab_Å": {"C2–Sc(s)": [2.73], "I23–Sc(s)": [2.97], "I23–Al(s)": [3.09, 3.21]}, "own_bonds_Å": {"Al1–C2": 2.02, "C2–C5": 1.54, "Al1–C9": 1.98, "C9–C12": 1.54, "Al1–C16": 1.98, "C16–C19": 1.54, "Al1–I23": 3.04}, "bader_charge_e": -0.78, "bader_charges_e": {"Al1": 2.21, "C2": -0.67, "C5": 0.01, "C9": -0.66, "C12": 0.03, "C16": -0.66, "C19": 0.03, "I23": -0.65}, "work_function_eV": {"clean": 4.43, "with_it": 4.45}, "d_band_centre_of_the_bonded_atoms_when_clean_eV": 1.95, "largest_move_of_a_slab_atom_Å": 0.18, "wavenumbers_cm-1": "23 33 39 46 52 60 62 72 80 87 101 110 117 125 137 201 215 216 248 274 318 488 556 595 612 621 779 826 872 889 903 924 937 963 980 989 1081 1173 1173 1174 1208 1214 1354 1355 1357 1391 1395 1414 1432 1435 1437 1445 1452 1453 2746 2813 2891 2893 2898 2900 2900 2937 2938 2950 2955 2956 2960 2962 2981", "poses_and_their_eV_above_it_on_the_structures_mesh": [["C to 1 Sc; I to 2 Al and 1 Sc", 0.0], ["C to 1 Sc; H to 1 Sc; I to 1 Al and 1 Sc", 0.02], ["C to 1 Sc; H to 1 Sc; I to 2 Al and 1 Sc", 0.02], ["I to 1 Al and 1 Sc", 0.06], ["I to 1 Al and 1 Sc", 0.09]], "structure_Å": "Al1 0.00 0.00 3.95; C2 1.00 -1.20 2.67; H3 1.68 -0.56 2.06; H4 0.24 -1.71 2.03; C5 1.80 -2.23 3.49; H6 2.37 -2.93 2.86; H7 2.52 -1.74 4.16; H8 1.12 -2.84 4.11; C9 -1.56 -0.87 4.79; H10 -2.20 -0.11 5.28; H11 -1.17 -1.48 5.63; C12 -2.41 -1.76 3.87; H13 -2.85 -1.18 3.04; H14 -3.24 -2.26 4.40; H15 -1.80 -2.56 3.40; C16 1.12 1.37 4.83; H17 1.66 0.86 5.65; H18 0.48 2.12 5.33; C19 2.14 2.08 3.92; H20 2.77 2.79 4.46; H21 2.81 1.36 3.42; H22 1.63 2.64 3.12; I23 -1.74 1.99 2.44; Sc(s) 1.22 -1.44 -0.05; Sc(s) -1.67 3.54 -0.09; Al(s) -3.24 1.02 -0.08; Al(s) -0.11 1.07 -0.17"}, "run_times": ["a search for a fragment's poses with the learned potential PET-MAD (87 atoms): 698 s on 16 vCPUs (AMD EPYC).", "relaxations with a learned potential, and not DFT (87 atoms): 37 s on one shared H100.", "rev-vdW-DF2 relaxation of a slab, 6 runs (64 to 87 atoms): 17 to 525 s each on 16 vCPUs (AMD EPYC, Intel Xeon).", "rev-vdW-DF2 single point on a slab, with a search for lower electronic states, 4 runs (64 to 87 atoms): 16 to 187 s each on 16 vCPUs (AMD EPYC).", "r²SCAN+rVV10 single point on a slab, with a search for lower electronic states, 2 runs (64 to 87 atoms): 87 to 151 s each on 16 vCPUs (AMD EPYC, Intel Xeon).", "optB88-vdW single point on a slab, with a search for lower electronic states, 2 runs (64 to 87 atoms): 23 to 39 s each on 16 vCPUs (AMD EPYC).", "RPBE single point on a slab, with a search for lower electronic states, 2 runs (64 to 87 atoms): 19 to 28 s each on 16 vCPUs (AMD EPYC).", "rev-vdW-DF2 force constants of an adsorbate by finite differences in the DFT code, 4 runs (87 atoms): 325 to 510 s each on 16 vCPUs (AMD EPYC)."]}